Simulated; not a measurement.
{"subject": "A step of wet etching: the Si–C bond of Si(OH)₃–C₆H₅, attacked in water by H₃O⁺ (hydrolysis), with 3 further water molecules", "context": "The cluster is a free molecule that stands for one site of a low-k film, as made or after a plasma, with no lattice to hold it. The etchant is met in acid baths. Clusters and etchants are crossed systematically, so this needn't be a workable etch, and one step's rate isn't a film's etch rate.", "cluster_smiles": "O[Si:1](O)(O)[c:2]1ccccc1", "etchant_smiles": "[OH3+:3]", "numbered_atoms": "1 is the centre, 2 leaves it, and 3 or an atom like it attacks. Protons on N, O, S and halogens are free to move, so the names are of the starting forms.", "total_charge": 1, "method": {"search": "A learned potential (OrbMol-v2), with a correction for the solvent that we fitted to DFT, searched at random for the complexes, intermediates and saddles, with protons passing directly or by way of the other molecules. It kept only paths on which the named etchant breaks the named bond, though a water may bind the centre too, and which leave the cluster's other bonds whole. So an attack by another of the molecules, on another bond or on a capping group may be faster. Most of that search ran on a quicker network that we taught to copy the potential, which then refined the lowest. All structures are closed shells, so no path by way of radicals, or of the solid's own electrons and holes, was searched.", "structures_and_vibrations": "B3LYP-D4 in PySCF, in a C-PCM continuum of water with SMD's radii (but at least 2 Å for metals), then converged the lowest candidates, followed each saddle downhill to both its ends by relaxations in short steps, and gave the vibrations, by differences of its forces. Its basis is def2-SVP on H to F, and def2-TZVP on heavier atoms without the main groups' f functions, with diffuse functions on N, chalcogens and halogens. Every structure, vibration and energy here is from DFT or beyond. ", "energies": "Final energies are single points by PySCF, in the def2-TZVPD basis with density fitting, in SMD's continuum of water at 25 °C, with SMD18's radii for Br and I and at least 2 Å for each metal. Elements past Kr have def2's scalar-relativistic core potentials, and there is no other relativity, no spin–orbit coupling and no counterpoise correction. The second continuum is C-PCM, with 1.2 times the van der Waals radii (1.32 Å for H, and at least 2.4 Å for metals) and no surface tensions. The values in a vacuum are on the same structures. There most ions with two or more negative charges don't bind their last electrons, which only the basis holds in. CCSD(T) is a composite estimate of its basis limit in a vacuum, with ωB97M-V's solvation energy added: Hartree–Fock in quadruple zeta, MP2's correlation extrapolated from triple and quadruple zeta (both by PySCF), and Psi4's DLPNO-CCSD(T) less its local MP2 in triple zeta, with its normal cut-offs, but for a tight one on pairs and looser ones on triples. The bases are jun-cc-pV(n+d)Z for H, B to F and Al to Cl, cc-pwCVnZ for the d block, and aug-cc-pwCVnZ less its highest diffuse shell for the heavier p block, with core potentials from Cu on. The d block's outer cores and the heavier p block's d shells are correlated, and other cores are frozen. On 14 small reactions of ours, the local approximation was 0.014 eV (0.6% of their mean size) from canonical CCSD(T) on average, and at most 0.04 eV (3%), and bound every complex a little too weakly.", "charges_and_bond_orders": "Charges, Wiberg's bond orders (both in intrinsic atomic orbitals) and frontier levels are ωB97M-V's in SMD. Atoms are numbered by their lines in that point's own structure, and angles are in degrees.", "free_energies": "A free energy adds to each method's energy the zero-point and thermal terms of a rigid rotor and harmonic oscillator, with Grimme's free-rotor entropy for soft modes, at 1 mol/L. Each state is the lowest arrangement that was found for it, with no symmetry number or entropy of conformers, so values are for one bond. Changes of conformer and of hydrogen bonds, the moves of protons away from an intermediate's centre or within the reactants' and products' complexes, and a metal's uptake of water are all taken to be fast.", "barriers_and_rates": "The barrier is the largest rise in free energy along the path, from the separate reactants, their complex, or any intermediate that is reached before that rise's top. B3LYP-D4, with estimated thermal terms, judges which minima off the path are so reached. But where such a minimum seemed deep enough to raise the barrier, and its way in lay within about 30 kJ/mol of that top, ωB97M-V at 25 °C settles it for all methods. Every method's barrier is along the path that is lowest by ωB97M-V, which needn't be its own lowest. Rates are Eyring's, with no tunnelling or recrossing. The continuum is that of pure water at 25 °C at every temperature, which is a rough stand-in for a hot or concentrated bath, and its own entropy is counted in the energy. Bringing molecules together costs a gas's entropy here, so a barrier from the separate reactants probably grows too fast with temperature, by roughly 15 kJ/mol in 100 K, and these rates give no reliable activation energy."}, "known_errors": "These calculations missed their check against measurements, in every method. On 31 measured rates of molecules in water, ωB97M-V's barriers are 13 kJ/mol (17%) off on average, which is over a hundredfold in rate. It orders 49 of 53 clearly different pairs of molecules' rates rightly, but its differences are about as far off as the measured ones are large. Against 19 etch rates of Si, Ge and their compounds, each taken as one site's barrier, it's 27 kJ/mol (30%) off, and orders only 16 of 21 clear pairs rightly, so it doesn't predict selectivities. Its 22 activation energies are 30 kJ/mol (51%) too low on average. No molecule tested an oxidation, fluoride's attack on Si, or any bond of Si or Ge but Si–O, and nothing tested HfO₂, ZrO₂, a low-k film or any III–V compound but AlN. H₃O⁺ has to stay beside the bond, and one of its own few waters attacks, so its barrier is probably higher than in a bath. Water's own path also runs in such a bath, so a barrier above water's doesn't mean that this etchant slows the step. In our own tests, three new searches in place of the one, with an earlier and less thorough way of following them up, moved 102 barriers by 4 kJ/mol (6%) on average, 13 of them by over 10, and by at most 26. Converging and vibrating the structures again in a triple-zeta basis on every atom moved 21 smaller cases' barriers by 1.2 kJ/mol (1.4%) on average, and by at most 4. The forces leave out the grid's response. Adding it, on a finer grid, moved 34 structures' free energies by 0.3 kJ/mol on average (0.4% of a typical barrier), and by at most 3.", "separate_reactants": {"about": "The zero of every level is the cluster alone at 1 mol/L, and the etchant together with its waters at 1 mol/L, each in the continuum.", "cluster": {"centre": "Si2", "centre's_charge": 1.85, "centre's_neighbours": [{"atoms": "Si2–C5", "group": "C(C)(C), which leaves", "length_ang": 1.85, "bond_order": 0.75, "charge": -0.47}, {"atoms": "Si2–O1", "group": "OH", "length_ang": 1.647, "bond_order": 0.75, "charge": -0.91, "hydrogen_bonds_accepted": 0, "angle_from_the_leaving_atom": 113}, {"atoms": "Si2–O3", "group": "OH", "length_ang": 1.644, "bond_order": 0.76, "charge": -0.91, "hydrogen_bonds_accepted": 0, "angle_from_the_leaving_atom": 106}, {"atoms": "Si2–O4", "group": "OH", "length_ang": 1.646, "bond_order": 0.75, "charge": -0.91, "hydrogen_bonds_accepted": 0, "angle_from_the_leaving_atom": 113}], "highest_filled_eV": -9.452, "lowest_empty_eV": 0.695, "imaginary_modes_counted_as_real_per_cm": ["17i"]}, "etchant_with_its_waters": {"molecules": "H₃O⁺ + 3 H₂O", "highest_filled_eV": -12.24, "imaginary_modes_counted_as_real_per_cm": ["30i"]}}, "mechanism": "direct: no adduct of the new group was found to lie on the path", "lowest_path_found": [{"point": "the reactants' complex", "molecules": "SiC₆H₈O₃ + H₃O⁺ + 3 H₂O", "free_energy_at_25_C_kJ_per_mol": {"ωB97M-V": 22.7, "PBE0-D3(BJ)": 16.5, "r²SCAN-D4": 17.7, "LC-ωPBE-D3(BJ)": 22.6, "ωB97M-V in C-PCM": 26.0}, "energy_without_thermal_terms_by_ωB97M-V_kJ_per_mol": -45.5, "centre": "Si2", "centre's_charge": 1.85, "centre's_neighbours": [{"atoms": "Si2–C5", "group": "C(C)(C), which leaves", "length_ang": 1.853, "bond_order": 0.75, "charge": -0.46}, {"atoms": "Si2–O1", "group": "OH", "length_ang": 1.645, "bond_order": 0.75, "charge": -0.91, "hydrogen_bonds_accepted": 0, "angle_from_the_leaving_atom": 115}, {"atoms": "Si2–O3", "group": "OH", "length_ang": 1.653, "bond_order": 0.72, "charge": -0.88, "hydrogen_bonds_accepted": 1, "angle_from_the_leaving_atom": 106}, {"atoms": "Si2–O4", "group": "OH", "length_ang": 1.634, "bond_order": 0.78, "charge": -0.93, "hydrogen_bonds_accepted": 0, "angle_from_the_leaving_atom": 111}]}, {"point": "saddle 1", "what": "Between the two ends of its descents, H30 moves from O14 to C5.", "unstable_mode_per_cm": "640i", "that_mode_mostly_changes": ["O14–H30", "C5–H30"], "free_energy_at_25_C_kJ_per_mol": {"ωB97M-V": 129.8, "PBE0-D3(BJ)": 117.9, "r²SCAN-D4": 107.6, "LC-ωPBE-D3(BJ)": 134.1, "ωB97M-V in C-PCM": 127.0}, "energy_without_thermal_terms_by_ωB97M-V_kJ_per_mol": 69.1, "centre": "Si2", "centre's_charge": 1.89, "centre's_neighbours": [{"atoms": "Si2–C5", "group": "CH(C)(C), which leaves", "length_ang": 1.925, "bond_order": 0.56, "charge": -0.56}, {"atoms": "Si2–O1", "group": "OH", "length_ang": 1.621, "bond_order": 0.8, "charge": -0.93, "hydrogen_bonds_accepted": 0, "angle_from_the_leaving_atom": 108}, {"atoms": "Si2–O3", "group": "OH", "length_ang": 1.624, "bond_order": 0.79, "charge": -0.92, "hydrogen_bonds_accepted": 0, "angle_from_the_leaving_atom": 110}, {"atoms": "Si2–O4", "group": "OH", "length_ang": 1.633, "bond_order": 0.77, "charge": -0.9, "hydrogen_bonds_accepted": 0, "angle_from_the_leaving_atom": 108}], "other_changing_bonds": [{"atoms": "C5–H30", "length_ang": 1.267, "bond_order": 0.52}, {"atoms": "O14–H30", "length_ang": 1.425, "bond_order": 0.26}]}, {"point": "intermediate 1", "what": "an intermediate with the bond whole", "molecules": "SiC₆H₉O₃⁺ + 4 H₂O", "free_energy_at_25_C_kJ_per_mol": {"ωB97M-V": 84.9, "PBE0-D3(BJ)": 82.9, "r²SCAN-D4": 74.7, "LC-ωPBE-D3(BJ)": 91.1, "ωB97M-V in C-PCM": 86.2}, "energy_without_thermal_terms_by_ωB97M-V_kJ_per_mol": 15.2, "centre": "Si2", "centre's_charge": 1.92, "centre's_neighbours": [{"atoms": "Si2–C5", "group": "CH(C)(C), which leaves", "length_ang": 2.148, "bond_order": 0.31, "charge": -0.39}, {"atoms": "Si2–O1", "group": "OH", "length_ang": 1.605, "bond_order": 0.85, "charge": -0.9, "hydrogen_bonds_accepted": 0, "angle_from_the_leaving_atom": 103}, {"atoms": "Si2–O3", "group": "OH", "length_ang": 1.597, "bond_order": 0.87, "charge": -0.91, "hydrogen_bonds_accepted": 0, "angle_from_the_leaving_atom": 104}, {"atoms": "Si2–O4", "group": "OH", "length_ang": 1.608, "bond_order": 0.82, "charge": -0.9, "hydrogen_bonds_accepted": 1, "angle_from_the_leaving_atom": 106}]}, {"point": "saddle 2", "what": "Between the two ends of its descents, Si2–O13 forms and Si2–C5 breaks.", "unstable_mode_per_cm": "124i", "that_mode_mostly_changes": ["Si2–O13", "Si2–C5"], "free_energy_at_25_C_kJ_per_mol": {"ωB97M-V": 100.8, "PBE0-D3(BJ)": 107.3, "r²SCAN-D4": 96.6, "LC-ωPBE-D3(BJ)": 113.4, "ωB97M-V in C-PCM": 94.2}, "energy_without_thermal_terms_by_ωB97M-V_kJ_per_mol": 36.1, "centre": "Si2", "centre's_charge": 1.91, "centre's_neighbours": [{"atoms": "Si2–C5", "group": "CH(C)(C), which leaves", "length_ang": 2.201, "bond_order": 0.29, "charge": -0.37}, {"atoms": "Si2–O1", "group": "OH", "length_ang": 1.618, "bond_order": 0.81, "charge": -0.89, "hydrogen_bonds_accepted": 0, "angle_from_the_leaving_atom": 98}, {"atoms": "Si2–O3", "group": "OH", "length_ang": 1.604, "bond_order": 0.84, "charge": -0.92, "hydrogen_bonds_accepted": 0, "angle_from_the_leaving_atom": 99}, {"atoms": "Si2–O4", "group": "OH", "length_ang": 1.605, "bond_order": 0.83, "charge": -0.92, "hydrogen_bonds_accepted": 0, "angle_from_the_leaving_atom": 98}, {"atoms": "Si2–O13", "group": "OH₂", "length_ang": 2.61, "bond_order": 0.12, "charge": -0.77, "hydrogen_bonds_accepted": 0, "angle_from_the_leaving_atom": 174}]}, {"point": "the products' complex", "molecules": "C₆H₆ + SiH₄O₄ + H₃O⁺ + 2 H₂O", "energy_without_thermal_terms_by_ωB97M-V_kJ_per_mol": -130.9, "centre": "Si2", "centre's_charge": 1.96, "centre's_neighbours": [{"atoms": "Si2–C5", "group": "CH(C)(C), which leaves", "length_ang": 3.973, "bond_order": 0, "charge": -0.18}, {"atoms": "Si2–O1", "group": "OH", "length_ang": 1.633, "bond_order": 0.76, "charge": -0.91, "hydrogen_bonds_accepted": 0}, {"atoms": "Si2–O3", "group": "OH", "length_ang": 1.657, "bond_order": 0.68, "charge": -0.87, "hydrogen_bonds_accepted": 1}, {"atoms": "Si2–O4", "group": "OH", "length_ang": 1.629, "bond_order": 0.76, "charge": -0.9, "hydrogen_bonds_accepted": 0}, {"atoms": "Si2–O11", "group": "OH", "length_ang": 1.618, "bond_order": 0.79, "charge": -0.93, "hydrogen_bonds_accepted": 0}]}], "barrier": {"range_over_the_methods_kJ_per_mol": 26.5, "that_range_as_percent_of_ωB97M-V's_barrier": 20, "by_ωB97M-V_it_runs": "from the separate reactants to saddle 1", "its_parts_by_ωB97M-V_kJ_per_mol": {"energy_in_a_vacuum": 16.1, "the_continuum": 53.0, "zero_point_energy": 0.9, "thermal_enthalpy": -4.2, "minus_T_times_entropy": 64.0}, "the_same_rise_by_the_structures'_B3LYP-D4_kJ_per_mol": 115.0}, "rates": [{"celsius": 25, "barrier_by_ωB97M-V_kJ_per_mol": 129.8, "log10_of_the_rate_per_second_with_1_mol_per_L_of_etchant": {"ωB97M-V": -10.0, "PBE0-D3(BJ)": -7.9, "r²SCAN-D4": -6.0, "LC-ωPBE-D3(BJ)": -10.7, "ωB97M-V in C-PCM": -9.5}, "log10_of_the_dilute_rate_constant_from_the_separate_reactants_by_ωB97M-V_L_per_mol_s": -10.0}, {"celsius": 80, "barrier_by_ωB97M-V_kJ_per_mol": 141.2, "log10_of_the_rate_per_second_with_1_mol_per_L_of_etchant": {"ωB97M-V": -8.0, "PBE0-D3(BJ)": -6.3, "r²SCAN-D4": -4.7, "LC-ωPBE-D3(BJ)": -8.7, "ωB97M-V in C-PCM": -7.6}}, {"celsius": 160, "barrier_by_ωB97M-V_kJ_per_mol": 157.6, "log10_of_the_rate_per_second_with_1_mol_per_L_of_etchant": {"ωB97M-V": -6.1, "PBE0-D3(BJ)": -4.6, "r²SCAN-D4": -3.4, "LC-ωPBE-D3(BJ)": -6.6, "ωB97M-V in C-PCM": -5.7}}], "net_reaction": {"about": "That bond's reaction with the neutral reagent, between separate molecules in the continuum with no explicit water, each at 1 mol/L but for water, which is pure. Against eight measured equilibria, ωB97M-V's net reactions are 28 kJ/mol (109%) too favourable for the four in which HF replaces a borate's OH, and 6 (47%) off on average for the rest.", "smiles": "O + O[Si](O)(O)c1ccccc1 >> O[Si](O)(O)O + c1ccccc1", "free_energy_at_25_C_kJ_per_mol": {"ωB97M-V": -110.6, "PBE0-D3(BJ)": -103.7, "r²SCAN-D4": -112.6, "LC-ωPBE-D3(BJ)": -105.0, "CCSD(T)": -109.7, "ωB97M-V in C-PCM": -113.7}, "energy_without_thermal_terms_by_ωB97M-V_kJ_per_mol": -97.5}, "starts_in_the_search": 6277, "series": ["Si(OH)₃ bound to an organic group, in which what changes is the group that leaves", "Si(OH)₃–C₆H₅ with each etchant"], "structures_ang": {"the separate cluster": ["O -1.765 0.287 -2.382", "Si -1.561 -0.542 -0.974", "O -2.835 -0.345 0.047", "O -1.460 -2.078 -1.557", "C -0.055 -0.024 -0.033", "C -0.125 0.541 1.256", "C 1.036 0.928 1.933", "C 2.288 0.757 1.332", "C 2.377 0.198 0.052", "C 1.216 -0.189 -0.623", "H -1.804 1.254 -2.338", "H -3.729 -0.534 -0.276", "H -1.303 -2.795 -0.925", "H -1.095 0.679 1.738", "H 0.964 1.365 2.932", "H 3.195 1.060 1.861", "H 3.353 0.062 -0.420", "H 1.304 -0.625 -1.622"], "the reactants' complex": ["O -3.815 0.626 0.000", "Si -2.209 0.776 -0.325", "O -2.072 0.414 -1.932", "O -1.798 2.318 0.030", "C -1.121 -0.436 0.559", "C -0.928 -1.741 0.062", "C -0.147 -2.666 0.759", "C 0.454 -2.304 1.971", "C 0.279 -1.010 2.477", "C -0.500 -0.085 1.775", "O 0.903 2.731 0.258", "O 2.041 0.894 -1.241", "O 0.424 -0.129 -2.906", "O 2.981 -0.930 0.299", "H -4.148 0.931 0.857", "H -2.670 0.838 -2.567", "H -0.838 2.535 0.102", "H -1.393 -2.040 -0.881", "H -0.007 -3.674 0.360", "H 1.058 -3.030 2.521", "H 0.751 -0.722 3.420", "H -0.628 0.920 2.184", "H -0.507 0.055 -2.628", "H 1.141 2.596 1.191", "H 1.222 3.622 0.039", "H 1.589 1.592 -0.668", "H 2.394 0.150 -0.630", "H 0.522 0.284 -3.779", "H 1.359 0.491 -1.911", "H 2.270 -1.356 0.810", "H 3.394 -1.649 -0.206"], "saddle 1": ["O -1.877 -0.286 1.121", "Si -0.630 0.652 1.561", "O -0.788 2.222 1.176", "O -0.449 0.633 3.184", "C 0.974 -0.051 0.761", "C 2.159 0.699 1.059", "C 3.353 0.062 1.363", "C 3.401 -1.341 1.380", "C 2.268 -2.114 1.082", "C 1.072 -1.481 0.778", "O -3.070 0.081 -1.252", "O -1.249 -1.454 -2.622", "O -1.708 2.446 -1.359", "O 0.302 0.633 -1.748", "H -2.346 -0.163 0.251", "H -1.137 2.445 0.276", "H -0.197 -0.192 3.626", "H 2.116 1.791 1.032", "H 4.251 0.643 1.583", "H 4.343 -1.841 1.620", "H 2.333 -3.203 1.087", "H 0.187 -2.074 0.534", "H -2.563 -0.526 -1.842", "H -4.004 -0.162 -1.342", "H -0.205 -0.138 -2.106", "H -1.294 -1.635 -3.575", "H -1.056 -2.310 -2.207", "H -2.404 1.750 -1.429", "H -2.025 3.221 -1.847", "H 0.579 0.302 -0.390", "H -0.336 1.389 -1.758"], "intermediate 1": ["O 1.023 0.349 -2.407", "Si 1.004 0.566 -0.817", "O 2.350 1.286 -0.347", "O -0.339 1.173 -0.171", "C 1.199 -1.431 -0.050", "C -0.003 -1.990 -0.578", "C -1.125 -2.107 0.231", "C -1.050 -1.729 1.580", "C 0.144 -1.251 2.140", "C 1.274 -1.127 1.342", "O 2.501 2.188 2.090", "O -1.278 -0.420 -3.525", "O -0.210 2.197 2.437", "O -2.600 0.598 -1.296", "H -1.251 0.950 -0.561", "H -0.390 1.868 1.530", "H -1.489 -0.020 -4.384", "H -0.041 -2.288 -1.628", "H -2.058 -2.501 -0.175", "H -1.938 -1.820 2.211", "H 0.186 -0.988 3.198", "H 2.214 -0.765 1.762", "H -3.078 -0.101 -0.822", "H 1.541 2.280 2.322", "H 2.865 3.086 2.135", "H -1.337 -1.379 -3.667", "H -2.285 0.177 -2.129", "H -0.610 3.079 2.469", "H 2.449 1.649 0.595", "H 2.135 -1.577 -0.607", "H 0.197 0.046 -2.879"], "saddle 2": ["O -0.229 -0.460 -1.838", "Si -0.243 0.045 -0.301", "O -1.639 -0.033 0.486", "O 1.126 -0.039 0.531", "C -0.213 2.208 -0.703", "C 1.035 2.325 -1.378", "C 1.067 2.464 -2.760", "C -0.135 2.538 -3.478", "C -1.376 2.482 -2.827", "C -1.421 2.342 -1.445", "O -1.587 -0.701 3.018", "O 1.114 -1.212 2.893", "O -0.279 -2.555 -0.080", "O 1.393 -3.709 1.863", "H -0.171 -1.428 -1.922", "H -1.654 -0.262 1.469", "H 1.152 -0.446 1.448", "H 1.961 2.283 -0.802", "H 2.023 2.527 -3.285", "H -0.105 2.648 -4.565", "H -2.300 2.558 -3.403", "H -2.378 2.310 -0.921", "H -0.627 -0.888 3.148", "H -1.792 0.031 3.620", "H 1.293 -2.156 2.658", "H -0.241 2.373 0.380", "H 1.775 -0.958 3.555", "H 0.312 -2.978 0.583", "H -1.171 -2.848 0.159", "H 1.034 -4.479 2.332", "H 2.277 -3.981 1.567"], "the products' complex": ["O -0.321 4.018 -0.763", "Si -0.223 2.463 -0.274", "O 0.337 1.468 -1.476", "O 0.842 2.572 0.953", "C 0.272 -1.332 0.793", "C 1.642 -1.111 0.617", "C 2.377 -0.451 1.609", "C 1.738 -0.011 2.777", "C 0.365 -0.231 2.950", "C -0.367 -0.892 1.957", "O -1.685 1.905 0.137", "O -0.968 -0.549 -2.481", "O 0.363 -2.730 -2.550", "O -2.754 -0.524 -0.602", "H -0.947 4.240 -1.468", "H -0.396 0.213 -2.142", "H 1.094 1.771 1.443", "H 2.140 -1.450 -0.295", "H 3.447 -0.275 1.474", "H 2.311 0.504 3.552", "H -0.133 0.116 3.859", "H -1.438 -1.063 2.090", "H -0.301 -1.846 0.019", "H 1.239 1.591 -1.811", "H -2.023 1.008 -0.092", "H -0.407 -1.413 -2.494", "H -1.706 -0.648 -1.792", "H 1.006 -2.807 -1.826", "H 0.884 -2.828 -3.364", "H -2.698 -1.231 0.062", "H -3.689 -0.476 -0.862"]}, "run_times": ["search by a learned potential (OrbMol-v2) plus a model of solvation (31 atoms): 847 s on 32 vCPUs (AMD EPYC).", "convergence of saddles, with the descents to their ends, by B3LYP-D4 in C-PCM water, in PySCF, 2 runs (31 atoms): 592 to 993 s each on 8 vCPUs (AMD EPYC).", "relaxation of the lowest candidates by B3LYP-D4 in C-PCM water, in PySCF, 3 runs (31 atoms): 436 to 731 s each on 8 vCPUs (AMD EPYC, Intel Xeon).", "vibrations by B3LYP-D4 in C-PCM water, in PySCF, 5 runs (31 atoms): 643 to 935 s each on 32 vCPUs (AMD EPYC, Intel Xeon).", "search by a learned potential (OrbMol-v2) plus a model of solvation, 3 runs (12 to 18 atoms): 26 to 310 s each on 16 vCPUs (AMD EPYC).", "relaxation of the lowest candidates by B3LYP-D4 in C-PCM water, in PySCF, 5 runs (3 to 18 atoms): 17 to 396 s each on 4 vCPUs (AMD EPYC).", "vibrations by B3LYP-D4 in C-PCM water, in PySCF (18 atoms): 297 s on 16 vCPUs (AMD EPYC).", "vibrations by B3LYP-D4 in C-PCM water, in PySCF, 4 runs (3 to 13 atoms): 7 to 149 s each on 4 vCPUs (AMD EPYC, Intel Xeon).", "search by a learned potential (OrbMol-v2) plus a model of solvation, 2 runs (3 to 9 atoms): 10 to 208 s each on 4 vCPUs (AMD EPYC).", "def2-TZVPD single points in PySCF, in four functionals in SMD water, and in ωB97M-V also in C-PCM and a vacuum, 5 runs (31 atoms): 701 to 1,055 s each on 8 vCPUs (AMD EPYC, Intel Xeon).", "def2-TZVPD single points in PySCF, in four functionals in SMD water, and in ωB97M-V also in C-PCM and a vacuum, 5 runs (3 to 18 atoms): 18 to 479 s each on 4 vCPUs (AMD EPYC, Intel Xeon)."]}